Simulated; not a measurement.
{"guest": "Br", "face": "NiSi(111)", "about": "Br in place of Ni, from the face inwards. That bears on whether it gathers at the face of a growing film of NiSi, or is buried in it. The face was cut from the crystal with a = 5.16, b = 3.36, c = 5.60 Å, with Ni and Si outermost.", "method": "Plane-wave PAW DFT in VASP 6.6.1, with its usual datasets at 450 eV. rev-vdW-DF2 made the structures, from the proposals of the learned potential PET-MAD. RPBE, BEEF-vdW and r²SCAN+rVV10 are single points on those, with all lengths scaled to each one's own lattice. The face is an ideal one, in a small cell with no other defect, and energies are electronic unless they say otherwise. The slab is Ni36Si40, 10.7 Å thick with its lowest 26 atoms held, in a cell of 0.77 nm² by 24.3 Å. Its k-mesh is 2×3 shifted for structures and 4×5 shifted for energies, which are extrapolated from a Gaussian smearing of 0.2 eV, and have a dipole correction. The slab's runs have no spin, and each state was tested for a magnet from one start in rev-vdW-DF2. As the clean slab relaxed, an atom moved by 0.33 Å from the ideal cut. Against rev-vdW-DF2's, lengths are +1.0% in RPBE, +0.5% in BEEF-vdW, -0.8% in r²SCAN+rVV10. The guest is counted from HBr less ½ H2, in the gas, and the atom that it replaces from ferromagnetic solid Ni, which needn't be in equilibrium with this compound.", "search": "One Ni atom was replaced in each of 4 of its planes. At each site, PET-MAD relaxed 32 starts up to 1.5 Å off the site, and DFT the lowest one or two that stayed within 2.4 Å of it and left the other atoms on theirs. Any structure in which whole planes of the film had slid was set aside, even if lower, since these values are for the unfaulted film. The guest may be lower between the atoms, on top of the face, or where a neighbour has filled the site, none of which is sought here, and nor is any barrier.", "known_errors": ["Our check against measurements, mostly quoted ones, had only lone atoms in pure metals, with no halogen and only two on a lattice site. It added the interstitials' zero-point energies. For the deepest H's energy against the enthalpy of solution in the bulk, in 14 cases (H), rev-vdW-DF2 was off by a mean 0.11 eV (24% of their mean size), and by 21% in the changes between them, which met our mark. The first figure is 42% in RPBE, 52% in BEEF-vdW and 23% in r²SCAN+rVV10. For the face's state against the deepest, beside the enthalpy of segregation, in 15 cases (C, S, Si and H), rev-vdW-DF2 was off by a mean 0.29 eV (23% of their mean size), and by 56% in the changes between them, which missed our mark. The first figure is 25% in RPBE, 25% in BEEF-vdW and 30% in r²SCAN+rVV10. Those on a lattice site were off by 0.70 eV (50%) and 0.75 eV (79%), against measurements that we had marked beforehand as weak.", "In random samples, the differences between a case's states and tops moved by a mean 0.01 eV (1% of their mean size) and at most 0.10 eV, in 174 cases, with two more k-points each way in rev-vdW-DF2. Lone atoms' formation energies then moved by a mean 0.01 eV (1% of their mean size) and at most 0.14 eV, in 171 cases. The Bader charges' grid wasn't tested.", "Our DFT code, a second code with its own datasets, differed on the energies between states and tops by a mean 0.02 eV (1% of their mean size) and at most 0.14 eV, in 122 cases, and in r²SCAN+rVV10 by a mean 0.02 eV (1% of their mean size) and at most 0.15 eV, in 122 cases. It didn't repeat the formation energies.", "On lattice sites, a larger slab moved those differences in rev-vdW-DF2 by a mean 0.11 eV (13% of their mean size) and at most 0.53 eV, in 18 cases, and the formation energies by a mean 0.09 eV (5% of their mean size) and at most 0.59 eV, in 20 cases.", "Between the atoms, a larger slab moved those differences in rev-vdW-DF2 by a mean 0.08 eV (4% of their mean size) and at most 0.37 eV, in 9 cases, and the formation energies by a mean 0.05 eV (4% of their mean size) and at most 0.20 eV, in 9 cases.", "With three times the starts, on the same potential, 1 of 119 states and 1 of 15 tops were new or over 0.05 eV lower."], "sites": [{"site_under_the_outermost_atoms_Å": 0.3, "outcome": "No minimum was found with the guest on that site. DFT's starts ended 2 with the guest over 2.4 Å from the site."}, {"site_under_the_outermost_atoms_Å": 0.5, "outcome": "No minimum was found with the guest on that site. DFT's starts ended 1 with one of the film's atoms moved by over 1.5 Å and 1 with the guest over 2.4 Å from the site."}, {"site_under_the_outermost_atoms_Å": 1.7, "outcome": "No minimum was found with the guest on that site. DFT's starts ended 3 with the guest over 2.4 Å from the site."}, {"site_under_the_outermost_atoms_Å": 4.0, "the_guest_lies": "in the site", "formation_energy_eV": {"rev-vdW-DF2": 5.16, "RPBE": 5.68, "BEEF-vdW": 5.43, "r²SCAN+rVV10": 5.75, "range": "0.59 eV, 11% of their mean size", "signs": "agree"}, "in_rev-vdW-DF2": {"move_off_the_site_Å": 0.72, "height_over_the_clean_face's_outermost_atoms_Å": -3.52, "nearest_neighbours_Å": {"Ni": [2.29], "Si": [2.47, 2.47, 2.73]}, "bader_charge_e": -0.59, "largest_move_of_a_film_atom_Å": 1.08, "it_and_its_neighbours_Å": "Br 0.00 0.00 -3.52; Ni -0.69 -2.06 -2.80; Si 1.84 -1.21 -2.40; Si -0.72 -1.34 -5.47; Si -1.84 1.19 -1.90"}}], "doubts": ["Some of these results are doubtful; see the notes after them."], "notes_on_the_results": {"doubts": ["The state at 4.0 Å isn't the lowest that was found. A structure with one of the film's atoms moved by over 1.5 Å lies 1.88 eV lower, in rev-vdW-DF2 on the structures' mesh, and such structures weren't sought for themselves."]}, "run_times": ["rev-vdW-DF2 single points on a crystal at several volumes in VASP, 2 runs (1 to 8 atoms): 356 to 1,259 s each on 16 vCPUs (AMD EPYC).", "RPBE single points on a crystal at several volumes in VASP, 2 runs (1 to 8 atoms): 41 to 200 s each on 16 vCPUs (AMD EPYC).", "BEEF-vdW single points on a crystal at several volumes in VASP, 2 runs (1 to 8 atoms): 380 to 592 s each on 16 vCPUs (AMD EPYC).", "r²SCAN+rVV10 single points on a crystal at several volumes in VASP, 2 runs (1 to 8 atoms): 106 to 719 s each on 16 vCPUs (AMD EPYC).", "a search with the learned potential PET-MAD, 5 runs (76 atoms): 60 to 168 s each on 16 vCPUs (AMD EPYC, Intel Xeon).", "rev-vdW-DF2 relaxation of a slab in VASP, with the learned potential PET-MAD choosing the steps, 11 runs (76 atoms): 416 to 3,852 s each on 16 vCPUs (AMD EPYC, Intel Xeon).", "rev-vdW-DF2 single point on a slab in VASP, with Bader's charges by critic2, 2 runs (76 atoms): 660 to 939 s each on 16 vCPUs (AMD EPYC).", "RPBE, BEEF-vdW and r²SCAN+rVV10 single points on a slab in VASP, 2 runs (76 atoms): 2,564 to 3,671 s each on 16 vCPUs (AMD EPYC).", "rev-vdW-DF2 test for spin in VASP, 2 runs (76 atoms): 1,727 to 4,757 s each on 16 vCPUs (AMD EPYC).", "rev-vdW-DF2 relaxation of a molecule, and its single points in four functionals, in VASP, 2 runs (2 atoms): 132 to 145 s each on 16 vCPUs (AMD EPYC)."]}